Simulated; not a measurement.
{"formula": "C4H4Li2O6", "space_group": "C222_1", "property": "dielectric response", "method": {"name": "r²SCAN perturbation theory for the field, and r²SCAN+rVV10 finite displacements for the vibrations, at 0 K", "program": "dft"}, "notes": ["Harmonic stretches of bonds to H lie several per cent above the real ones.", "Any group that turns in the real crystal, and would add to the static permittivity, is held here in one orientation.", "The indices and the reflectance, at normal incidence, hold well below the gap and above the vibrations, and the polarisability is by Clausius and Mossotti's relation. A single permittivity is a mean over directions, and the single index and the reflectance follow from the mean electronic permittivity. The principal indices are listed lowest first, and the birefringence is their spread.", "Tensors have x along a and y in the plane of a and b, and a Born tensor is that of the atom at its site's listed position, with a row for each direction of the field. An element's sites are numbered in the structure's order.", "The listed frequencies are harmonic, at Γ and transverse, with each degenerate set given once. Stability away from Γ wasn't calculated.", "The static permittivity is for a cell that keeps its shape, so it leaves out any part from a piezoelectric strain.", "The remaining notes are on the crystal's structure and ground state.", "Another structure of this formula may hold other molecules, as an isomer does, and then isn't a form of the same compound.", "The gap in r²SCAN+rVV10 is typically 20 to 30% too narrow, by our tests."], "caution": "Some of these results are doubtful; see the notes after them.", "structure": {"cell": {"a": 5.544, "b": 9.076, "c": 11.794}, "sites": [["Li", "8c", 0.0937, 0.2062, 0.0679], ["H", "8c", 0.0799, 0.4174, 0.8399], ["H", "8c", 0.1355, 0.077, 0.6475], ["C", "8c", 0.027, 0.4709, 0.1852], ["C", "8c", 0.2056, 0.4296, 0.3763], ["O", "8c", 0.119, 0.0163, 0.1345], ["O", "8c", 0.2097, 0.3113, 0.4321], ["O", "8c", 0.21, 0.369, 0.1556]], "relaxed_in": "r²SCAN+rVV10", "starting_structure": "a measured one from the Crystallography Open Database"}, "values": {"static_permittivity": 3.84, "electronic_permittivity": 2.37, "ionic_permittivity": 1.48, "refractive_index": 1.54, "principal_refractive_indices": [1.499, 1.52, 1.595], "birefringence": 0.096, "reflectance_below_the_gap": 0.045, "electronic_polarisability_Å3_per_formula_unit": 11.1, "static_permittivity_tensor": [[4.09, 0, 0], [0, 3.48, 0], [0, 0, 3.97]], "electronic_permittivity_tensor": [[2.54, 0, 0], [0, 2.31, 0], [0, 0, 2.25]], "born_charges_e": [{"site": "Li", "mean": 1.06, "tensor": [[0.9, -0.18, -0.02], [-0.2, 1.24, 0.03], [-0.13, 0.11, 1.05]]}, {"site": "H1", "mean": 0.02, "tensor": [[0.03, -0.09, -0.04], [-0.02, -0.01, 0.01], [-0.02, 0.02, 0.05]]}, {"site": "H2", "mean": 0.7, "tensor": [[1.42, 0.58, 0.2], [0.18, 0.29, 0.08], [0.17, 0.09, 0.38]]}, {"site": "C1", "mean": 0.42, "tensor": [[0.57, -0.63, -0.35], [-0.37, 0.42, 0.05], [-0.43, 0.03, 0.28]]}, {"site": "C2", "mean": 1.57, "tensor": [[1.83, 0.71, 0.12], [0.56, 1.86, -0.74], [0.49, -0.94, 1.04]]}, {"site": "O1", "mean": -1.38, "tensor": [[-2.03, 0.35, 0.07], [0.64, -1.35, 0.02], [0.07, -0.11, -0.76]]}, {"site": "O2", "mean": -1.28, "tensor": [[-0.98, -0.24, 0.03], [0.03, -1.67, 0.54], [-0.26, 0.75, -1.2]]}, {"site": "O3", "mean": -1.11, "tensor": [[-1.72, 0.11, 0.27], [0.23, -0.79, -0.15], [0.24, -0.19, -0.83]]}], "infrared_active_frequencies_cm-1": [37, 78, 81, 108, 123, 160, 171, 178, 191, 205, 216, 248, 251, 257, 277, 342, 359, 382, 419, 431, 446, 463, 475, 499, 503, 504, 534, 559, 569, 585, 585, 590, 621, 708, 713, 750, 784, 798, 817, 860, 869, 869, 943, 943, 1008, 1071, 1073, 1107, 1248, 1248, 1251, 1335, 1339, 1341, 1407, 1428, 1438, 1490, 1490, 1499, 1602, 1607, 1624, 3016, 3016, 3026, 3161, 3161, 3165], "permittivity_that_each_adds": [0.12, 0.0, 0.01, 0.05, 0.01, 0.0, 0.01, 0.02, 0.02, 0.09, 0.01, 0.16, 0.0, 0.0, 0.0, 0.0, 0.05, 0.02, 0.08, 0.08, 0.0, 0.01, 0.03, 0.01, 0.01, 0.06, 0.08, 0.07, 0.05, 0.0, 0.04, 0.02, 0.03, 0.01, 0.02, 0.05, 0.0, 0.0, 0.01, 0.0, 0.0, 0.0, 0.0, 0.0, 0.0, 0.0, 0.02, 0.01, 0.0, 0.0, 0.0, 0.0, 0.01, 0.0, 0.02, 0.02, 0.01, 0.0, 0.01, 0.0, 0.03, 0.01, 0.05, 0.0, 0.0, 0.0, 0.0, 0.0, 0.05], "other_optical_frequencies_cm-1": [78, 101, 148, 236, 259, 290, 357, 417, 453, 547, 569, 628, 809, 823, 869, 1008, 1108, 1251, 1334, 1441, 1497, 1609, 3026, 3163], "highest_polar_longitudinal_frequency_cm-1": 3262}, "ground_state": {"method": "r²SCAN+rVV10", "program": "dft", "energy_above_hull_meV_per_atom": 134, "magnetic_order": "none"}, "notes_on_the_results": {"notes": ["Of the 1.48 that the ions add to the mean permittivity, 0.16 comes from the vibration at 248 cm⁻¹ (kinetic energy 75% O and 14% Li) and 0.12 from that at 37 cm⁻¹ (68% O and 21% C). The polar vibrations' mean frequency, weighted by what each adds and taken over inverse squares, is 118 cm⁻¹.", "The lowest optical vibration's kinetic energy is 68% O and 21% C, and the highest one's 93% H.", "The lowest vibration at Γ, at 37 cm⁻¹, is too near zero to tell whether the crystal would distort.", "The remaining notes are on the crystal's structure and ground state.", "Another structure of this formula, a measured one (COD 4508049) in space group P2_1/c, lies 10 meV per atom below the crystal."], "on_the_method": {"known_error": "In our tests against measurements, in r²SCAN, electronic permittivities of main-group and closed-shell compounds were typically 4% too high (65 crystals), and static ones under 20 were 4% off (85, mostly measured at room temperature), but no tested crystal was molecular or hydrogen-bonded."}}, "run_times": {"this_property": ["r²SCAN+rVV10 finite-difference Γ-point phonons with their ground state (32 atoms, 30 k-points): 2.5 min on 16 vCPUs (AMD EPYC).", "r²SCAN DFPT permittivity and Born charges with their ground state (32 atoms, 30 k-points, further k-points of its own for the field's response): 12 s on 16 vCPUs (AMD EPYC).", "Together these used 44 vCPU-minutes."]}}